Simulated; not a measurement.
{"formula": "Ba12PtAu6", "space_group": "R-3", "property": "Bader charges", "method": {"name": "r²SCAN, with Bader's analysis of the density", "program": "our DFT code", "known_error": "In our tests on over 100 crystals, our DFT code's and VASP's mean charges of an element differed by 0.01 e in the median, and by about 0.3 e at most, in perchlorates, where our DFT code's match a calculation with all the electrons."}, "notes": ["A Bader charge is not an oxidation state: in a salt it's usually smaller, and in an alloy it also counts how the atoms share the space.", "Our own script averages the atoms' charges, and gives any maximum of the density on a bond between two like atoms of a non-metal or metalloid to those atoms.", "Electrons between the atoms, as in an electride, count as an atom's unless the density has a maximum there.", "The values leave out spin–orbit coupling."], "values": {"mean_charges_e": {"Ba": 1.05, "Pt": -1.92, "Au": -1.78}, "mean_basin_volumes_Å3": {"Ba": 37.8, "Pt": 47.9, "Au": 54.1}}, "structure": {"cell": {"a": 14.476, "c": 13.66}, "sites": [["Ba", "18f", 0.0262, 0.2154, 0.3938], ["Ba", "18f", 0.0383, 0.199, 0.8823], ["Pt", "3a", 0, 0, 0], ["Au", "18f", 0.0448, 0.2656, 0.6459]], "relaxed_in": "r²SCAN", "starting_structure": "a calculated one from the Alexandria database"}, "ground_state": {"method": "r²SCAN", "program": "our DFT code", "energy_above_hull_meV_per_atom": 21, "magnetic_order": "none"}, "run_times": {"this_property": ["Our DFT code, r²SCAN single point with Bader charges (19 atoms, 128 k-points): 27 s on 16 vCPUs (AMD EPYC)."]}}